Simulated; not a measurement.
{"formula": "V2Co12P7", "space_group": "P-6", "property": "magnetic ground state among collinear orders", "method": {"name": "r²SCAN", "program": "dft", "known_error": "On metals of V to Ni other than oxides and halides in our tests, it told rightly whether a magnet has a net moment or is an antiferromagnet in 82 of 96, made strong magnets' net moments 14% too large on average, and gave moments to 13 of 22 that have no magnetic order. Its competing phases and elements may have used any of our builds. Put on one zero, their energies agreed within 0.13 meV per atom in nine of ten, but about one magnetic run in fifty ended in another state."}, "notes": ["The moments are spins alone, and a site's is that within a sphere whose radius is about 0.4 of its atom's shortest bond.", "A label such as V1 counts that element's sites, in the structure's order.", "The polarisation is averaged over about 0.1 eV.", "Moments that are too large can reverse the polarisation's sign, as they do in iron.", "r²SCAN puts the magnetic metals Cr, Fe and Co too low in energy beside many of their compounds, so one that has been made can seem unstable, most of all where that element is among its competing phases.", "In our tests r²SCAN made most magnetic metals' net moments too large, a few by over half. A weak moment can be several times too large, and even a large one may not be real."], "caution": "Some of these results are doubtful; see the notes after them.", "structure": {"cell": {"a": 8.757, "c": 3.493}, "sites": [["V", "1a", 0, 0, 0], ["V", "1d", "1/3", "2/3", 0.5], ["Co", "3j", 0.0956, 0.3951, 0], ["Co", "3j", 0.3892, 0.2171, 0], ["Co", "3k", 0.0549, 0.7711, 0.5], ["Co", "3k", 0.541, 0.1172, 0.5], ["P", "1e", "2/3", "1/3", 0], ["P", "3j", 0.0902, 0.6338, 0], ["P", "3k", 0.2504, 0.0447, 0.5]], "relaxed_in": "r²SCAN", "starting_structure": "a guess, made by putting other elements into another crystal's structure, and relaxing or resizing it with learned potentials"}, "values": {"magnetic_order": "ferromagnetic", "kind_of_order_is_decided_in_this_method": true, "net_moment_μB_per_formula_unit": 13.1, "magnetisation_T": 0.66, "site_moments_μB": {"V1": 2.07, "V2": 2.06, "Co1": 0.67, "Co2": 0.55, "Co3": 0.59, "Co4": 1.38, "P1": -0.03, "P3": -0.04}, "spin_polarisation_at_fermi_level_percent": 64, "list_of_orders": [{"order": "parallel spins", "energy_meV_per_magnetic_atom": 0}, {"order": "spins opposed in all of the Co4–V2 pairs at 3.42 Å, none of the V1–V1 pairs at 3.49 Å and none of the Co4–V1 pairs at 4.66 Å", "energy_meV_per_magnetic_atom": 43}, {"order": "spins opposed in none of the Co4–V2 pairs at 3.42 Å, none of the V1–V1 pairs at 3.49 Å and all of the Co4–V1 pairs at 4.66 Å", "energy_meV_per_magnetic_atom": 51}]}, "ground_state": {"method": "r²SCAN", "program": "dft", "energy_above_hull_meV_per_atom": 19}, "notes_on_the_results": {"notes": ["By their coarse meshes of k-points, the list's energies can be several meV off.", "This is the lowest state found from 39 collinear starts. The list's distances and energies, per V or Co atom, are from rougher runs with fewer k-points, on the structure relaxed from parallel spins. With the two compared states relaxed and with the full k-points, the best other state lies 39 meV per V or Co atom higher. The list leaves out further states, from +64 up."]}}